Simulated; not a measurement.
{"stack_from_the_bottom_up": "W(110) | 7 atomic planes of N-terminated rock-salt TaN(111) | W(110)", "subject": "The electrical resistance and the adhesion of a thin crystalline layer between two conductors, as at the floor of a via in a chip's wiring.", "series": ["Conductors on both sides of 7 atomic planes of N-terminated rock-salt TaN(111) (what changes is the conductor, and with it the match of the lattices)", "Liners between two crystals of W(110) (what changes is the liner, which is one sheet, a film of about 1 nm, or a few such films)"], "method": {"structure": "Plane-wave PAW r²SCAN in our DFT code, at 0 K, with a smooth cutoff centred on 510 eV and no spin–orbit coupling. The slab has 95 atoms and 42 Å², with vacuum beyond it and a dipole correction. Its crystals share one plane lattice, at which each bulk was relaxed along the normal. Each lead's outer planes keep that bulk's spacing, and the upper ones move as one block. The rest was relaxed with 20 k-points in the plane and 0.2 eV of Gaussian smearing, without spin.", "search": "The search had two stages. In the first, the learned potentials PET-MAD-XS and PET-MAD tried 990 relaxations and short anneals. Those varied each crystal's translation and twin, and the number of each lead's atoms at its face (by whole formula units), which come from or go to its bulk. They kept only unmixed forms whose crystals stayed near their sites beneath their outermost atoms, of which r²SCAN relaxed 4. But this face of TaN can rebuild, so in the second stage it relaxed 9 starts that were made by a fixed rule. Under a perfect face of the conductor, one Ta atom of the outer plane, or about a third, two thirds or all of them, were lifted 1.9 Å, through the N plane. In another start that N plane was slipped sideways. Each was done at both of the film's faces. One more Ta was lifted in the first stage's lowest form, and in the second's for as long as that gained. A face that then had several out was tried with one fewer and with none. A slip that ended low was tried with the first stage's other counts of atoms too. On the relaxations' k-points the second stage's lowest ended within 0.01 J/m² of the first's, and the lowest on finer k-points is given. Each of those starts had one translation and twin, so a lower form may well exist, and no barrier to rebuilding was calculated. The faces' cuts, their orientation and the repeat were chosen, and no deeper mixing or reaction was tried.", "resistance": "Landauer transmission at zero bias between two semi-infinite perfect crystals, from plane-wave PAW DFT in our DFT code, in r²SCAN, PBEsol, LAK (the meta-GGA of Lebeda, Aschebrock and Kümmel) and PBEsol+SOC (with spin–orbit coupling), all on one structure. The junction's potential comes from a slab of 155 atoms, with about 15 Å or more of each crystal, k-points that span 38 Å or more, a Gaussian smearing of 0.1 eV and no search for lower electronic states. Each crystal's potential comes from a bulk run of its own. The plane waves fade out smoothly around 510 eV in r²SCAN, 480 eV in PBEsol, 570 eV in LAK and 480 eV in PBEsol+SOC. The conductance per area, G, is averaged over the electrons' energies at 300 K, with the atoms at rest, and is summed over 110 inequivalent k-points in r²SCAN, on a fixed mesh of 18×12. With G₁ and G₂ the perfect crystals' ballistic conductances, the specific resistance is 1/G − (1/G₁ + 1/G₂)/2, a formula that takes the arriving electrons' directions to be randomised. 1 fΩ m² is 10⁻¹⁵ Ω m².", "adhesion": "The work of adhesion parts two materials. A bare lead is left with a perfect, pure face, for which any atoms come from or go to its bulk, and a film stays on its other side. Each half keeps the stack's plane lattice, and was shaken and relaxed by r²SCAN, with no search for reconstructions. The energies are single points with 40 k-points and 0.15 eV of smearing, extrapolated to none, each with a search for lower electronic states, which tries other magnetic orders in r²SCAN only. PBEsol and RPBE use r²SCAN's structures, scaled evenly to their own mean volume of the two leads."}, "checks_and_errors": {"resistance": "This method missed its lab check. On sharp joins of 27 pairs of elemental metals, the main method differed from the resistances measured in cold, mostly sputtered multilayers by a factor of 1.8 on average, with 16 too high, and several off by over threefold. A magnet counted by a quarter of the sum of its two spins' resistances. Without the 4 pairs that mix most in those samples the mean factor was 1.6. Where two pairs' measurements differ by over 75%, it ordered them rightly 83% of the time. Through a layer of h-BN it was many orders of magnitude under the one measurement, whose transferred sheet may not have been in clean contact. We found no usable measurement for a conducting liner, a residue or a compound's join. As a second code, SIESTA with TBtrans repeated 88 of our smaller junctions in PBEsol, on the same structures and by the same formula. Of those, 53 had a liner or residue, and 81 were drawn at random. It gave no result on 2 more. It hadn't finished 2 more. Our DFT code's whole resistance differed from SIESTA's by a median 1.9%, and by at most 17%.", "adhesion": "Works of adhesion missed our lab check, on 12 similar pairs, nearly all with Cu. Clean cells at 0 K differed from the measurements, most of which were made hot, by 99% of their size on average (10 too high).", "our_tests_of_these_stacks": "In 12 stacks, longer leads with refined k-points moved the resistance by under 4%, but by 9% through graphene. In eight, denser k-points moved the work by under 1%. Relaxing 4 Å more of each lead moved the work by up to 3%, and the resistance by up to 4% in six joins and by 5, 9 and 21% through three crystalline films. In 11 such stacks drawn at random, a search of twice the effort from another seed found a form over 0.01 J/m² lower once, by 0.08 J/m². The match matters more: Mo(001) | TiN(001) | Mo(001) had about three times the resistance and twice the adhesion with Mo[100] along TiN[110], atom for atom, as with their cube axes aligned, at 8:9 cells.", "limits": "The film has no vacancies or grain boundaries, and its atoms are at rest, so it lacks a real film's own resistivity, and its resistance needn't rise with its thickness. A real liner is often amorphous, off its formula or oxidised. A small repeat has no widely spaced misfit dislocations, and fixes the crystals' orientation and strain. Against most of our conductors the main method rebuilds this face of TaN, which can raise the resistance severalfold or more, while PBEsol often prefers it whole. A real interface needn't reach its lowest form, so the values are only a rough guide to one."}, "layers_in_r²SCAN": {"lower W": {"crystal": "bcc", "surface_cells": 6, "principal_strains_in_the_plane_percent": [0.0, -0.6], "strain_along_the_normal_percent": 0.2}, "TaN": {"crystal": "rock salt", "surface_cells": 5, "principal_strains_in_the_plane_percent": [1.3, -0.1], "height_from_its_lowest_atom_to_its_highest_A": 7.82, "mean_and_largest_distance_of_an_atom_from_its_crystal's_site_A": [0.27, 0.53], "least_angle_between_its_closest_rows_of_metal_atoms_and_those_of_the_crystal_below_deg": 19}, "upper W": {"crystal": "bcc", "surface_cells": 6, "principal_strains_in_the_plane_percent": [0.0, -0.6], "strain_along_the_normal_percent": 0.2, "least_angle_between_its_closest_rows_of_metal_atoms_and_those_of_the_crystal_below_deg": 19}, "atoms_added_to_the_lower_and_the_upper_lead's_perfect_face": [0, 0]}, "resistance": {"by_method": {"r²SCAN": {"specific_resistance_fOhm_m2": 3.93, "conductance_per_fOhm_m2": 0.1942, "perfect_crystal's_ballistic_conductance_per_fOhm_m2": 0.822, "percent_of_channels_reflected": 76.4, "change_in_the_resistance_on_every_other_k_point_percent": -4.1}, "PBEsol": {"specific_resistance_fOhm_m2": 3.52, "conductance_per_fOhm_m2": 0.2166, "perfect_crystal's_ballistic_conductance_per_fOhm_m2": 0.909, "percent_of_channels_reflected": 76.2, "change_in_the_resistance_on_every_other_k_point_percent": -5.0}, "LAK": {"specific_resistance_fOhm_m2": 4.38, "conductance_per_fOhm_m2": 0.1735, "perfect_crystal's_ballistic_conductance_per_fOhm_m2": 0.722, "percent_of_channels_reflected": 76.0, "change_in_the_resistance_on_every_other_k_point_percent": 0.0}, "PBEsol+SOC": {"specific_resistance_fOhm_m2": 3.76, "conductance_per_fOhm_m2": 0.1961, "perfect_crystal's_ballistic_conductance_per_fOhm_m2": 0.746, "percent_of_channels_reflected": 73.7, "change_in_the_resistance_on_every_other_k_point_percent": -0.7}}, "range_across_methods_as_percent_of_their_mean": 22.1, "what_it_adds_to_a_via_of_10_by_10_nm_in_r²SCAN_ohm": 39.3}, "adhesion": {"lower W | TaN": {"work_of_adhesion_J_m2": {"r²SCAN": 2.62, "PBEsol": 3.18, "RPBE": 1.95}, "work_functions_of_the_parted_faces_in_r²SCAN_eV": {"lower half": 4.87, "upper half": 5.4}}, "TaN | upper W": {"work_of_adhesion_J_m2": {"r²SCAN": 2.52, "PBEsol": 3.11, "RPBE": 1.87}, "work_functions_of_the_parted_faces_in_r²SCAN_eV": {"lower half": 5.31, "upper half": 4.87}}}, "with_copper_for_comparison": {"Cu(111) | 7 atomic planes of N-terminated rock-salt TaN(111) | Cu(111)": {"specific_resistance_fOhm_m2": {"r²SCAN": 22.6, "PBEsol": 15.2, "LAK": 30.4}, "least_work_of_adhesion_J_m2": {"r²SCAN": 1.38, "PBEsol": 1.23, "RPBE": 0.7}, "notes": ["Its TaN's face is rebuilt, and its lowest whole form has 5.77 fΩ m² in r²SCAN.", "In r²SCAN a form that is only 0.026 J/m² higher has 0.23 times this resistance, so the value hangs on which of them forms.", "In r²SCAN its transmission changes by a factor of 1.6 within 0.1 eV of the Fermi level, so its resistance may be sensitive to the smearing and the functional."]}}, "bonds_and_charges_in_r²SCAN": {"lower W | TaN": {"spacing_of_the_two_first_layers_A": 1.68, "their_ranges_of_heights_A": [0.2, 0.47], "pairs_of_the_two_materials": {"W-N": {"shortest_A": 2.02, "within_2.59_A": {"per_nm2": 26.0, "mean_A": 2.2}}, "W-Ta": {"shortest_A": 2.8, "within_3.48_A": {"per_nm2": 26.0, "mean_A": 3.08}}}, "atoms_at_the_interface": {"lower W": {"W": {"atoms": 6, "mean_bader_charge_e": 0.44}}, "TaN": {"N": {"atoms": 5, "mean_bader_charge_e": -1.65}}}}, "TaN | upper W": {"spacing_of_the_two_first_layers_A": 1.73, "their_ranges_of_heights_A": [0.59, 0.24], "pairs_of_the_two_materials": {"N-W": {"shortest_A": 2.03, "within_2.59_A": {"per_nm2": 23.6, "mean_A": 2.18}}, "Ta-W": {"shortest_A": 2.73, "within_3.48_A": {"per_nm2": 23.6, "mean_A": 3.12}}}, "atoms_at_the_interface": {"TaN": {"N": {"atoms": 5, "mean_bader_charge_e": -1.65}}, "upper W": {"W": {"atoms": 6, "mean_bader_charge_e": 0.43}}}}, "the leads' deeper relaxed planes": {"lower W": {"W": {"atoms": 12, "mean_bader_charge_e": 0.02}}, "upper W": {"W": {"atoms": 12, "mean_bader_charge_e": 0.02}}}, "net_bader_charge_e_per_nm2": {"lower W": 6.6, "TaN": -13.0, "upper W": 6.4}}, "structure": {"about": "The relaxed slab. Its first 12 atoms and its next 12 are perfect crystal, which the lower and the upper lead continue.", "cell_A": [[5.4542, 0.0, 0.0], [-2.7271, 7.7657, 0.0], [0.0, 0.0, 42.0]], "atoms_A": [["W", -1.818, 5.177, 7.7], ["W", 0.0, 0.0, 7.7], ["W", -0.909, 2.589, 7.7], ["W", 0.909, 5.177, 7.7], ["W", 2.727, 0.0, 7.7], ["W", 1.818, 2.589, 7.7], ["W", -0.909, 6.471, 5.454], ["W", 0.909, 1.294, 5.454], ["W", 0.0, 3.883, 5.454], ["W", 1.818, 6.471, 5.454], ["W", 3.636, 1.294, 5.454], ["W", 2.727, 3.883, 5.454], ["W", 4.279, 2.24, 31.889], ["W", 3.37, 4.828, 31.889], ["W", 2.461, 7.417, 31.889], ["W", 1.552, 2.24, 31.889], ["W", 0.643, 4.828, 31.889], ["W", -0.266, 7.417, 31.889], ["W", 3.37, 0.945, 34.135], ["W", 2.461, 3.534, 34.135], ["W", 1.552, 6.122, 34.135], ["W", 0.643, 0.945, 34.135], ["W", -0.266, 3.534, 34.135], ["W", -1.175, 6.122, 34.135], ["W", 0.891, 1.299, 14.546], ["W", -0.013, 3.886, 14.508], ["W", -0.866, 6.497, 14.342], ["W", 3.547, 1.275, 14.38], ["W", 2.817, 3.918, 14.39], ["W", 1.864, 6.464, 14.471], ["W", 1.797, 2.589, 12.202], ["W", 0.912, 5.169, 12.194], ["W", -0.012, 7.753, 12.192], ["W", -0.904, 2.586, 12.203], ["W", -1.817, 5.185, 12.182], ["W", -0.005, 0.009, 12.183], ["W", 2.726, 3.882, 9.952], ["W", 1.813, 6.476, 9.951], ["W", 3.635, 1.304, 9.942], ["W", -0.001, 3.884, 9.955], ["W", -0.908, 6.473, 9.944], ["W", 0.911, 1.295, 9.954], ["N", 0.592, 2.666, 16.138], ["N", 3.788, 1.187, 16.385], ["N", -2.149, 7.297, 15.928], ["N", 0.453, 5.63, 15.911], ["N", 3.689, 4.108, 16.252], ["Ta", -0.038, 4.207, 17.43], ["Ta", 2.507, 2.616, 17.001], ["Ta", 0.052, 1.08, 17.443], ["Ta", -0.174, 7.434, 16.886], ["Ta", 2.449, 5.624, 17.117], ["N", 4.502, 2.641, 18.619], ["N", 2.046, 1.082, 18.561], ["N", 1.659, 7.191, 18.378], ["N", -1.118, 5.85, 18.363], ["N", 1.999, 4.062, 18.575], ["Ta", 3.803, 4.218, 19.913], ["Ta", 0.964, 2.587, 19.722], ["Ta", 3.881, 0.977, 19.816], ["Ta", -1.823, 7.317, 19.742], ["Ta", 0.79, 5.632, 19.638], ["N", 2.831, 2.561, 21.028], ["N", 0.173, 1.288, 21.175], ["N", 0.029, 7.328, 20.927], ["N", 2.619, 5.641, 20.853], ["N", 0.209, 4.063, 21.177], ["Ta", 2.038, 4.224, 22.419], ["Ta", 4.434, 2.782, 22.595], ["Ta", 1.859, 1.25, 22.548], ["Ta", 2.031, 7.269, 22.088], ["Ta", -0.852, 5.81, 22.12], ["N", 0.871, 2.753, 23.64], ["N", 3.743, 0.92, 23.142], ["N", -1.767, 7.317, 23.416], ["N", 0.971, 5.87, 23.187], ["N", -1.507, 4.561, 23.733], ["W", 1.405, 6.086, 25.159], ["W", 3.445, 0.959, 25.182], ["W", 2.426, 3.487, 25.024], ["W", -1.219, 6.113, 25.164], ["W", 0.742, 0.944, 25.128], ["W", -0.307, 3.53, 25.259], ["W", 0.641, 4.828, 27.4], ["W", -0.265, 7.427, 27.417], ["W", 1.571, 2.24, 27.403], ["W", 3.353, 4.842, 27.393], ["W", 2.469, 7.418, 27.387], ["W", 4.288, 2.258, 27.392], ["W", -0.27, 3.534, 29.641], ["W", -1.177, 6.124, 29.637], ["W", 0.635, 0.945, 29.632], ["W", 2.461, 3.531, 29.639], ["W", 1.554, 6.125, 29.646], ["W", 3.368, 0.939, 29.646]]}, "run_times": ["r²SCAN relaxation of a bulk crystal, in our DFT code, 2 runs (1 to 2 atoms): 4 to 6 s each on 8 vCPUs (AMD EPYC).", "r²SCAN relaxation of the bulk crystals on their common plane lattice, in our DFT code (2 atoms): 57 s on 16 vCPUs (AMD EPYC).", "search for the stack's forms with the learned potentials PET-MAD-XS and PET-MAD, 4 runs (95 atoms): 580 to 1,371 s each on 16 vCPUs (AMD EPYC, Intel Xeon).", "r²SCAN relaxation of the stack, in our DFT code, 4 runs (95 atoms): 38 to 67 s each on one H200.", "r²SCAN relaxation of the stack, in our DFT code, which ended unfinished, 3 runs (95 atoms): 181 to 212 s each on one H100.", "r²SCAN relaxation of the stack, in our DFT code, 9 runs (95 atoms): 36 to 150 s each on one H100.", "r²SCAN single point, in our DFT code, in which at least one calculation stopped for want of memory: 942 s on 16 vCPUs (Intel Xeon).", "r²SCAN single point, in our DFT code (95 atoms): 87 s on one H100.", "r²SCAN relaxation of one of the parted halves, in our DFT code, 2 runs (30 atoms): 46 to 100 s each on 16 vCPUs (AMD EPYC, Intel Xeon).", "r²SCAN single point, in our DFT code, 4 runs (30 to 65 atoms): 425 to 2,044 s each on 16 vCPUs (AMD EPYC, Intel Xeon).", "PBEsol relaxation of a bulk crystal, in our DFT code (1 atoms): 8 s on 16 vCPUs (AMD EPYC).", "PBEsol single point, in our DFT code, 4 runs (30 to 65 atoms): 190 to 1,283 s each on 16 vCPUs (AMD EPYC, Intel Xeon 6975P-C).", "RPBE relaxation of a bulk crystal, in our DFT code (1 atoms): 7 s on 16 vCPUs (AMD EPYC).", "RPBE single point, in our DFT code, 4 runs (30 to 65 atoms): 271 to 1,052 s each on 16 vCPUs (AMD EPYC, Intel Xeon).", "r²SCAN relaxation of one of the parted halves, in our DFT code, 2 runs (65 atoms): 27 to 30 s each on one H100.", "PBEsol single point, in our DFT code, in which at least one calculation stopped for want of memory: 375 s on 16 vCPUs (AMD EPYC).", "PBEsol single point, in our DFT code (95 atoms): 54 s on one H100.", "RPBE single point, in our DFT code, in which at least one calculation stopped for want of memory: 548 s on 16 vCPUs (Intel Xeon).", "RPBE single point, in our DFT code (95 atoms): 46 s on one H100.", "r²SCAN transmission in our DFT code (155 atoms): 74 s on one H100.", "PBEsol transmission in our DFT code (155 atoms): 74 s on one H100.", "LAK transmission in our DFT code (155 atoms): 85 s on one H100.", "PBEsol+SOC transmission in our DFT code (155 atoms): 314 s on one H100."]}